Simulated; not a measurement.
{"formula": "Ca3CuGa3Ge2", "space_group": "P-62m", "property": "plasma frequency and Fermi velocity", "method": {"name": "r²SCAN", "program": "The DFT code and BoltzTraP2 26.3.1", "known_error": "In our tests on 28 metals, its plasma frequencies missed the measured ones by 13% in the median and were mostly too high, most of all in the magnets Fe and FeSn, at 1.7 and 2.6 times the measured."}, "notes": ["BoltzTraP2 interpolated the bands from 112 irreducible k-points. The sums over the Fermi surface are at 300 K, without spin–orbit coupling. The plasma frequency is Drude's, unscreened. All electrons are taken to have one mean free path λ, which isn't calculated. Correlations that make electrons heavier are left out."], "values": {"plasma_frequency_eV": 3.4, "rms_fermi_velocity_1e5_m_per_s": 6.83, "resistivity_times_mean_free_path_1e-16_ohm_m2": 30.4, "lowest_plasma_frequency_eV": 3.19, "highest_plasma_frequency_eV": 3.78, "resistivity_times_mean_free_path_along_best_axis_1e-16_ohm_m2": 22.8, "resistivity_times_mean_free_path_along_worst_axis_1e-16_ohm_m2": 36.5}, "structure": {"cell": {"a": 6.976, "c": 4.302}, "sites": [["Ca", "3f", 0.4172, 0, 0], ["Cu", "1a", 0, 0, 0], ["Ga", "3g", 0.7664, 0, 0.5], ["Ge", "2d", "1/3", "2/3", 0.5]], "relaxed_in": "r²SCAN", "starting_structure": "a calculated one from the Alexandria database"}, "ground_state": {"method": "r²SCAN", "program": "dft", "energy_above_hull_meV_per_atom": 48, "magnetic_order": "none"}, "notes_on_the_results": {"notes": ["The plasma frequency is 3.19 eV in the ab plane and 3.78 along c, with a root mean square of 3.40. On their own k-mesh, these sums have 0.19 states per eV and atom at the Fermi level.", "The resistivity times λ is 36.5 × 10⁻¹⁶ Ω m² in the ab plane and 22.8 along c, with a harmonic mean of 30.4."]}, "run_times": {"this_property": ["r²SCAN single point with band energies, 2 runs (9 atoms, 324 k-points): 23 s (bands at 48 k-points) and 37 s (bands at 112 k-points) on 4 vCPUs (AMD EPYC).", "r²SCAN single point with band energies (9 atoms, 324 k-points, bands at 320 k-points): 22 s on 16 vCPUs (AMD EPYC).", "BoltzTraP2, band interpolation and Boltzmann transport, 2 runs (9 atoms, 5 bands): 6 s (112 irreducible k-points) and 7 s (48 irreducible k-points) on 4 vCPUs (AMD EPYC).", "Together these used 11 vCPU-minutes."]}}